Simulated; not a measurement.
{"title": "Co-reactant's ligand exchange, on β-Si₃N₄(0001) with 6.0 NH₂ and 6.0 NH per nm²: first InMe₃ binds at N–H and loses Me as CH₄; and in this step NH₃ replaces the grafted group's Me with NH₂, releasing CH₄, helped by one NH₃ from the gas, which passes the proton on", "sort": "co-reactant's ligand exchange", "process": "Steps of this sort occur in a co-reactant's half-cycle of atomic layer deposition. These molecules and this surface are one of many combinations that were calculated for comparison, and need not be a working process.", "equation": "N–InMe₂* + NH₃ + NH₃ → N–InMe(NH₂)* + CH₄ + NH₃", "notation": "A star marks what is bound to the surface. The atoms before a grafted atom count the surface's hydrogens that its ligands have taken, and it may be bonded to more. Me is methyl. Energies from the gas include the helping molecule's own adsorption.", "surface": "β-Si₃N₄(0001) with 6.0 NH₂ and 6.0 NH per nm², carrying the product of N–H* + InMe₃ → N–InMe₂* + CH₄. Its In atom is bonded to one N and two NH₂ of the face's own", "molecules": ["InMe₃, trimethylindium (TMIn)", "NH₃, ammonia", "CH₄, methane"], "series": [{"series": "on β-Si₃N₄(0001) with 6.0 NH₂ and 6.0 NH per nm²: first MMe₃ binds at N–H and loses Me as CH₄; and in this step NH₃ replaces the grafted group's Me with NH₂, releasing CH₄, helped by one NH₃ from the gas, which passes the proton on", "what_changes": "the central atom M", "here": "In"}, {"series": "on β-Si₃N₄(0001) with 6.0 NH₂ and 6.0 NH per nm²: first InMe₃ binds at N–H and loses Me as CH₄; and in this step NH₃ replaces the grafted group's Me with NH₂, releasing CH₄, with or without a helper, whose own adsorption counts in energies from the gas", "what_changes": "the helping molecule", "here": "one NH₃ from the gas, which passes the proton on"}], "method": {"slab": "The slab was cut from the bulk crystal, with five atomic planes. Its lowest layers are held at the bulk's places, and their cut bonds are capped with H. Its top was annealed with the learned potential PET-MAD-S 1.6, and r²SCAN+rVV10 then chose among several forms. The cell has r²SCAN+rVV10's own lattice constants. The crystal's own narrow channels run straight through the slab, to its held back. For this record DFT relaxed all but the 60 held atoms of the slab's 167 (InSi₄₅C₂H₅₀N₆₉), in a periodic cell of 13.16 by 13.16 Å at 120° (1.50 nm²) that is 25 Å high.", "dft": "Plane-wave PAW DFT in our DFT code, with a cutoff of 510 eV (around which the plane waves fade out), the Γ point alone, Gaussian smearing of 0.01 eV and a dipole correction. Each gas is one molecule in a box, at the same cutoff. Structures were converged on r²SCAN+rVV10's own forces, to 0.03 eV/Å unless a doubt says otherwise, by our optimiser, in which a learned potential only chooses the next point. Each energy is then a single point with a search for lower electronic states, magnetic ones included. The values in HSE06-D3(BJ), rev-vdW-DF2, RPBE and ωB97M-V are such single points on r²SCAN+rVV10's structures, and not those methods' own minima or saddles. RPBE has no dispersion term, so can put a state that dispersion binds, as it does a large adsorbed molecule, far too high.", "search": "Paths were searched with the potential PET-MAD (PET-MAD-S 1.6, learned from r²SCAN without spin), with D3(BJ) added. From 2 choices of reacting atoms it relaxed 288 poses with the bonds half made, tried to climb from 33 of them to saddles, and drove the bonds from 20 other starts, and found 15 paths, repeats included. A second learned potential made 176 further searches for saddles and relaxed 200 poses of the adsorbed gas. The path that is given began as the second potential's proposal. 5 of the lowest paths were then tried in DFT. The record gives one that runs downhill from the gas if there is one, and otherwise the lowest, preferring those without side reactions. Each saddle has a negative curvature in DFT, and was followed down on both sides. A lower path, or another reaction altogether, may exist. Any barrier between the gas and the path's start wasn't searched for in DFT.", "zero_point_terms": "They are harmonic, from the vibrations of 17 atoms at and around the reacting bonds, with all the others held. Each is for r²SCAN+rVV10's own states, and needn't suit a method whose value is between others.", "warnings": "The optimiser's points go through the program's interface for dynamics, which can warn of a trajectory's energy whenever the search jumps to an unrelated structure. A real change of electronic state at a given structure shows against its single point, and is then listed as a doubt."}, "known_errors": ["This sort of step missed our check against measurements. Against 4 measured apparent activation energies, of silanes with silica's OH and of water with Al–CH₃, with zero-point terms added, r²SCAN+rVV10 was off by 0.27 eV on average (31% of their mean size), and too low in 2. On the same structures the error was 0.26 eV (30%) in HSE06-D3(BJ), 0.28 eV (33%) in rev-vdW-DF2, 0.48 eV (56%) in RPBE. Of 5 differences over 0.3 eV between those cases, r²SCAN+rVV10 had the right sign in 3, and was off by 0.45 eV (55%) on average. One reference was measured in supercritical CO₂, and one is our slope through two measured rates. No barrier of a metal precursor, or on a nitride, was checked. As a rough test of energies, one molecule's ligand exchanges in r²SCAN+rVV10 released this share of a whole cycle's measured heat, which includes the film's condensation: 72% for Al₂O₃.", "In 97 random steps of this kind, searched with one potential, a second search with twice the tries found a path more than 0.1 eV lower, or one with no barrier, in 16, where barriers averaged 0.9 eV. Three slower ones hadn't ended, and neither search can find a mechanism that wasn't among its routes.", "On our structures, mostly of non-metals, VASP's single points repeated 133 of r²SCAN+rVV10's barriers to 0.008 eV on average (1% of their mean size), and 159 reaction energies to 0.012 eV (1%). A finer k-mesh moved such values by under 0.01 eV on average (under 1%), and by 0.17 eV at most.", "Energies are electronic ones, extrapolated to no smearing, with no zero-point, thermal or entropy terms and no spin–orbit coupling. They hold for this slab and coverage, and the slab's size wasn't varied for this case."], "reacting_bonds": {"site_and_mechanism": "at the grafted In, with NH₃ passing the proton on", "bonds_to_form": ["H169–N172", "H173–C164", "In159–N168"], "bonds_to_break": ["N172–H173", "N168–H169", "In159–C164"]}, "outcome": "Two saddles were found on the path.", "values": [{"quantity": "barrier", "definition": "The energy of saddle 1 less that of the adsorbed complex. The path itself starts 0.10 eV above the latter, and no barrier between those two was calculated. The barrier leaves out saddle 2, since intermediate 1 already has the bonding of the path's end, but for which of some like atoms is which.", "eV": {"r²SCAN+rVV10": 1.34, "HSE06-D3(BJ)": 1.45, "rev-vdW-DF2": 1.35, "RPBE": 1.4, "ωB97M-V": 1.51}, "agreement": "The slab's 4 methods with dispersion span 0.17 eV, or 13% of r²SCAN+rVV10's value.", "zero_point_term_to_add_eV": {"r²SCAN+rVV10": -0.17}}, {"quantity": "saddle's energy from the gas", "definition": "The energy of saddle 1 less that of the reactants apart. It's negative where the saddle lies below the gas's level.", "eV": {"r²SCAN+rVV10": 0.56, "HSE06-D3(BJ)": 0.65, "rev-vdW-DF2": 0.61, "RPBE": 1.24, "ωB97M-V": 0.77}, "agreement": "The slab's 4 methods with dispersion agree on the sign, and span 0.21 eV, or 37% of r²SCAN+rVV10's value. RPBE, without dispersion, has the same sign as r²SCAN+rVV10.", "zero_point_term_to_add_eV": {"r²SCAN+rVV10": -0.02}}, {"quantity": "reverse barrier", "definition": "The energy of saddle 1 less that of the path's end. It's the largest such rise on the way back from the path's end.", "eV": {"r²SCAN+rVV10": 1.82, "HSE06-D3(BJ)": 1.82, "rev-vdW-DF2": 1.78, "RPBE": 1.86, "ωB97M-V": 1.95}, "agreement": "The slab's 4 methods with dispersion span 0.17 eV, or 9% of r²SCAN+rVV10's value.", "zero_point_term_to_add_eV": {"r²SCAN+rVV10": -0.14}}, {"quantity": "adsorption energy", "definition": "The energy of the adsorbed complex less that of the reactants apart. It's negative where the gas binds, before it reacts. Only places near the reacting sites were searched.", "eV": {"r²SCAN+rVV10": -0.79, "HSE06-D3(BJ)": -0.8, "rev-vdW-DF2": -0.73, "RPBE": -0.16, "ωB97M-V": -0.74}, "agreement": "The slab's 4 methods with dispersion agree on the sign, and span 0.07 eV, or 9% of r²SCAN+rVV10's value. RPBE, without dispersion, has the same sign as r²SCAN+rVV10.", "zero_point_term_to_add_eV": {"r²SCAN+rVV10": 0.15}}, {"quantity": "reaction energy", "definition": "The energy of the products apart less that of the reactants apart. It's negative where the step releases energy. The surface after was relaxed from this path's end, and may not be in its lowest form.", "eV": {"r²SCAN+rVV10": -0.57, "HSE06-D3(BJ)": -0.49, "rev-vdW-DF2": -0.54, "RPBE": -0.54, "ωB97M-V": -0.51}, "agreement": "The slab's 4 methods with dispersion agree on the sign, and span 0.08 eV, or 14% of r²SCAN+rVV10's value. RPBE, without dispersion, has the same sign as r²SCAN+rVV10.", "zero_point_term_to_add_eV": {"r²SCAN+rVV10": 0.0}}, {"quantity": "reaction energy to the lowest product found", "definition": "The same equation's energy, to the lowest product of a separate search over sites and conformers, which a learned potential proposed and DFT relaxed. No path to that product was calculated. This case's series take this value. Its route or site, before it relaxed: at the grafted In, with NH₃ passing the proton on. In it In159 is bonded to N168, N101, C164, N133 and N152; N168 is bonded to H170, H171 and In159.", "eV": {"r²SCAN+rVV10": -0.7, "HSE06-D3(BJ)": -0.63, "rev-vdW-DF2": -0.64, "RPBE": -0.66, "ωB97M-V": -0.62}, "agreement": "The slab's 4 methods with dispersion agree on the sign, and span 0.08 eV, or 11% of r²SCAN+rVV10's value. RPBE, without dispersion, has the same sign as r²SCAN+rVV10."}, {"quantity": "reaction energy before anything leaves", "definition": "The energy of the path's end less that of the reactants apart.", "eV": {"r²SCAN+rVV10": -1.26, "HSE06-D3(BJ)": -1.18, "rev-vdW-DF2": -1.16, "RPBE": -0.61, "ωB97M-V": -1.18}, "agreement": "The slab's 4 methods with dispersion agree on the sign, and span 0.10 eV, or 8% of r²SCAN+rVV10's value. RPBE, without dispersion, has the same sign as r²SCAN+rVV10.", "zero_point_term_to_add_eV": {"r²SCAN+rVV10": 0.12}}, {"quantity": "desorption energy of what leaves", "definition": "The energy of the products apart less that of the path's end. It includes the surface's relaxation afterwards, and no barrier to it was searched for.", "eV": {"r²SCAN+rVV10": 0.68, "HSE06-D3(BJ)": 0.68, "rev-vdW-DF2": 0.62, "RPBE": 0.07, "ωB97M-V": 0.67}, "agreement": "The slab's 4 methods with dispersion agree on the sign, and span 0.06 eV, or 9% of r²SCAN+rVV10's value. RPBE, without dispersion, has the same sign as r²SCAN+rVV10.", "zero_point_term_to_add_eV": {"r²SCAN+rVV10": -0.12}}], "rate_constants": {"about": "log₁₀ of rates in s⁻¹ over one saddle at one site, by harmonic transition-state theory. Each takes its method's energies, and r²SCAN+rVV10's quantum vibrations of the atoms that the zero-point terms cover, with those under 50 cm⁻¹ raised to that. The spread is that of the methods with dispersion. It isn't the whole error, since tunnelling, other paths, anharmonic motion and the other atoms' entropy are left out. None is given where a barrier is too low for the theory, or from a molecule that the method binds by under 3kT. They haven't been checked against measurements, and aren't rates of growth or etching.", "tables": [{"of": "From the adsorbed complex over saddle 1. The molecule can desorb instead, so this doesn't rank gases by how readily they react.", "rates": [{"celsius": 100, "log10_per_second": {"r²SCAN+rVV10": -3.1, "HSE06-D3(BJ)": -4.6, "rev-vdW-DF2": -3.2, "RPBE": null, "ωB97M-V": -5.4}, "spread_in_decades": 2.3}, {"celsius": 200, "log10_per_second": {"r²SCAN+rVV10": 0.3, "HSE06-D3(BJ)": -0.9, "rev-vdW-DF2": 0.2, "RPBE": null, "ωB97M-V": -1.5}, "spread_in_decades": 1.8}, {"celsius": 300, "log10_per_second": {"r²SCAN+rVV10": 2.5, "HSE06-D3(BJ)": 1.5, "rev-vdW-DF2": 2.5, "RPBE": null, "ωB97M-V": 1.0}, "spread_in_decades": 1.5}, {"celsius": 400, "log10_per_second": {"r²SCAN+rVV10": 4.1, "HSE06-D3(BJ)": 3.3, "rev-vdW-DF2": 4.1, "RPBE": null, "ωB97M-V": 2.8}, "spread_in_decades": 1.3}]}, {"of": "Backwards from the path's end over saddle 1. The molecule can desorb instead, so this doesn't rank gases by how readily they react.", "rates": [{"celsius": 100, "log10_per_second": {"r²SCAN+rVV10": -10.4, "HSE06-D3(BJ)": -10.5, "rev-vdW-DF2": -9.9, "RPBE": null, "ωB97M-V": -12.3}, "spread_in_decades": 2.4}, {"celsius": 200, "log10_per_second": {"r²SCAN+rVV10": -5.6, "HSE06-D3(BJ)": -5.7, "rev-vdW-DF2": -5.2, "RPBE": null, "ωB97M-V": -7.1}, "spread_in_decades": 1.9}, {"celsius": 300, "log10_per_second": {"r²SCAN+rVV10": -2.5, "HSE06-D3(BJ)": -2.5, "rev-vdW-DF2": -2.1, "RPBE": null, "ωB97M-V": -3.7}, "spread_in_decades": 1.6}, {"celsius": 400, "log10_per_second": {"r²SCAN+rVV10": -0.3, "HSE06-D3(BJ)": -0.3, "rev-vdW-DF2": 0.0, "RPBE": null, "ωB97M-V": -1.3}, "spread_in_decades": 1.3}]}]}, "notes": ["Where two minima follow each other on the path, the saddle between them wasn't located. They can differ in conformation or in bonding."], "states": {"about": "All of these are r²SCAN+rVV10's, unless a key names another method. An atom's number is its place in the cell, and a bonded neighbour is any atom within about 1.3 times the sum of the covalent radii, which at a saddle can be a mere contact. Energies count from the surface before the step, with any arriving gas far away. An imaginary wavenumber is from DFT's curvature along a direction that the optimiser's model gave, so its size is a lower limit. Stiff vibrations are the harmonic ones above 1300 cm⁻¹, of the atoms around the reacting bonds alone. A slab's gap and edges are those of the whole thin slab at its k-points, surface states and underside included, so they aren't the material's own. Where a molecule has no bound empty level, its LUMO is a state of its box. The dipole is the whole cell's, and is positive where its positive end is on top.", "in_order": [{"state": "the surface before the step", "is": "a minimum", "lengths_Å": {"In159–C164": 2.21}, "stiff_vibrations_per_cm": [1464, 1477, 2998, 3069, 3086], "bonded_neighbours_Å": {"In159": "N101 2.17, N133 2.41, N152 2.53, C160 2.19, C164 2.21", "C164": "H165 1.09, H167 1.09, H166 1.10, In159 2.21"}, "bader_charges_e": {"In159": 1.48, "C164": -0.38}, "gap_eV": {"r²SCAN+rVV10": 3.76, "HSE06-D3(BJ)": 4.3}, "band_edges_from_the_vacuum_eV": {"r²SCAN+rVV10": {"highest_filled": -4.65, "lowest_empty": -0.89}, "HSE06-D3(BJ)": {"highest_filled": -5.24, "lowest_empty": -0.94}}, "dipole_e_Å": 0.43}, {"state": "the first arriving gas", "is": "a molecule of NH₃", "lengths_Å": {"N168–H169": 1.01}, "stiff_vibrations_per_cm": [1669, 1671, 3472, 3592, 3593], "bonded_neighbours_Å": {"N168": "H170 1.01, H169 1.01, H171 1.01", "H169": "N168 1.01"}, "bader_charges_e": {"N168": -1.05, "H169": 0.35}, "homo_lumo_gap_eV": {"r²SCAN+rVV10": 6.23, "HSE06-D3(BJ)": 6.76}}, {"state": "the second arriving gas", "is": "a molecule of NH₃", "lengths_Å": {"N172–H173": 1.01}, "stiff_vibrations_per_cm": [1669, 1671, 3472, 3592, 3593], "bonded_neighbours_Å": {"N172": "H174 1.01, H173 1.01, H175 1.01", "H173": "N172 1.01"}, "bader_charges_e": {"N172": -1.05, "H173": 0.35}, "homo_lumo_gap_eV": {"r²SCAN+rVV10": 6.23, "HSE06-D3(BJ)": 6.76}}, {"state": "the adsorbed complex", "is": "a minimum off the path, the lowest that was found with the gas whole, which may lie at another site", "energy_eV": -0.79, "lengths_Å": {"H169–N172": 2.08, "N172–H173": 1.02, "N168–H169": 1.02, "N168–H136": 1.98, "H173–N151": 2.25}, "bonded_neighbours_Å": {"H136": "N133 1.04", "N151": "H157 1.01, H154 1.01, Si92 1.74", "N168": "H170 1.01, H171 1.01, H169 1.02", "H169": "N168 1.02", "N172": "H175 1.01, H174 1.02, H173 1.02", "H173": "N172 1.02"}, "bader_charges_e": {"H136": 0.45, "N151": -1.55, "N168": -1.12, "H169": 0.43, "N172": -1.11, "H173": 0.39, "sum over the atoms from the gas": 0.01}, "gap_eV": {"r²SCAN+rVV10": 3.65, "HSE06-D3(BJ)": 4.19}, "dipole_e_Å": 0.48}, {"state": "the path's start", "is": "a minimum", "energy_eV": -0.69, "lengths_Å": {"H169–N172": 2.21, "H173–C164": 2.81, "In159–N168": 4.52, "N172–H173": 1.01, "N168–H169": 1.02, "In159–C164": 2.22}}, {"state": "saddle 1", "is": "a saddle", "energy_eV": 0.56, "lengths_Å": {"H169–N172": 3.97, "H173–C164": 1.59, "In159–N168": 4.61, "N172–H173": 1.17, "N168–H169": 1.01, "In159–C164": 2.94}, "angles_deg": {"H173–N172–H169": 138, "N168–H169–N172": 99, "N172–H173–C164": 169, "In159–C164–H173": 54, "H169–N168–In159": 97, "C164–In159–N168": 112}, "imaginary_wavenumber_per_cm": 664, "bonded_neighbours_Å": {"In159": "N101 2.13, N172 2.35, N133 2.42, N152 2.53, C160 2.17", "C164": "H166 1.10, H167 1.10, H165 1.10", "N168": "H171 1.01, H169 1.01, H170 1.02", "H169": "N168 1.01", "N172": "H175 1.01, H174 1.02, H173 1.17, In159 2.35", "H173": "N172 1.17"}, "bader_charges_e": {"In159": 1.61, "C164": -0.41, "N168": -1.08, "H169": 0.36, "N172": -1.21, "H173": 0.44}, "gap_eV": {"r²SCAN+rVV10": 3.09, "HSE06-D3(BJ)": 3.5}, "dipole_e_Å": 0.63}, {"state": "intermediate 1", "is": "a minimum", "energy_eV": -1.08, "lengths_Å": {"H169–N172": 4.52, "H173–C164": 1.09, "In159–N168": 4.42, "N172–H173": 2.77, "N168–H169": 1.01, "In159–C164": 4.7}, "other_bonds_since_the_reactants": "In159–N172 formed"}, {"state": "intermediate 2", "is": "a minimum", "energy_eV": -1.17, "lengths_Å": {"H169–N172": 1.99, "H173–C164": 1.09, "In159–N168": 3.77, "N172–H173": 3.33, "N168–H169": 1.03, "In159–C164": 5.95}, "bonded_neighbours_Å": {"In159": "N101 2.14, N172 2.16, N133 2.40, N152 2.50, C160 2.18", "C164": "H165 1.09, H166 1.09, H173 1.09, H167 1.09", "N168": "H170 1.01, H171 1.01, H169 1.03", "H169": "N168 1.03", "N172": "H174 1.02, H175 1.02, In159 2.16", "H173": "C164 1.09"}, "bader_charges_e": {"In159": 1.59, "C164": -0.01, "N168": -1.13, "H169": 0.44, "N172": -1.25, "H173": -0.01}, "gap_eV": {"r²SCAN+rVV10": 3.64, "HSE06-D3(BJ)": 4.16}, "dipole_e_Å": 0.57, "other_bonds_since_the_reactants": "In159–N172 formed"}, {"state": "saddle 2", "is": "a saddle", "energy_eV": -0.4, "lengths_Å": {"H169–N172": 1.26, "H173–C164": 1.09, "In159–N168": 2.41, "N172–H173": 3.16, "N168–H169": 1.33, "In159–C164": 5.93}, "angles_deg": {"H173–N172–H169": 90, "N168–H169–N172": 151, "N172–H173–C164": 127, "In159–C164–H173": 55, "H169–N168–In159": 72, "C164–In159–N168": 56}, "imaginary_wavenumber_per_cm": 1058, "bonded_neighbours_Å": {"In159": "N101 2.16, N172 2.39, N168 2.41, N133 2.43, N152 2.62, C160 2.17", "C164": "H165 1.09, H173 1.09, H166 1.09, H167 1.09", "N168": "H171 1.01, H170 1.02, H169 1.33, In159 2.41", "H169": "N172 1.26, N168 1.33", "N172": "H175 1.01, H174 1.02, H169 1.26, In159 2.39", "H173": "C164 1.09"}, "bader_charges_e": {"In159": 1.64, "C164": 0.0, "N168": -1.25, "H169": 0.51, "N172": -1.24, "H173": 0.0}, "gap_eV": {"r²SCAN+rVV10": 3.62, "HSE06-D3(BJ)": 4.15}, "dipole_e_Å": 0.58}, {"state": "the path's end", "is": "a minimum", "energy_eV": -1.26, "lengths_Å": {"H169–N172": 1.03, "H173–C164": 1.09, "In159–N168": 2.15, "N172–H173": 3.25, "N168–H169": 2.02, "In159–C164": 5.89}, "bonded_neighbours_Å": {"In159": "N101 2.14, N168 2.15, N133 2.39, N152 2.49, C160 2.18", "C164": "H166 1.09, H173 1.09, H165 1.09, H167 1.09", "N168": "H171 1.01, H170 1.02, In159 2.15", "H169": "N172 1.03", "N172": "H175 1.01, H174 1.01, H169 1.03", "H173": "C164 1.09"}, "bader_charges_e": {"In159": 1.59, "C164": 0.0, "N168": -1.26, "H169": 0.44, "N172": -1.14, "H173": 0.0}, "gap_eV": {"r²SCAN+rVV10": 3.58, "HSE06-D3(BJ)": 4.11}, "dipole_e_Å": 0.62}, {"state": "the surface after the step", "is": "a minimum", "lengths_Å": {"In159–N168": 2.14}, "stiff_vibrations_per_cm": [1564, 3453, 3536], "bonded_neighbours_Å": {"In159": "N168 2.14, N101 2.15, N133 2.40, N152 2.49, C160 2.18", "N168": "H171 1.02, H170 1.02, In159 2.14"}, "bader_charges_e": {"In159": 1.58, "N168": -1.26}, "gap_eV": {"r²SCAN+rVV10": 3.71, "HSE06-D3(BJ)": 4.26}, "band_edges_from_the_vacuum_eV": {"r²SCAN+rVV10": {"highest_filled": -4.61, "lowest_empty": -0.9}, "HSE06-D3(BJ)": {"highest_filled": -5.2, "lowest_empty": -0.94}}, "dipole_e_Å": 0.46}, {"state": "the first leaving gas", "is": "a molecule of CH₄", "lengths_Å": {"H173–C164": 1.09}, "bonded_neighbours_Å": {"C164": "H165 1.09, H173 1.09, H167 1.09, H166 1.09", "H173": "C164 1.09"}, "bader_charges_e": {"C164": 0.02, "H173": -0.01}, "homo_lumo_gap_eV": {"r²SCAN+rVV10": 9.74, "HSE06-D3(BJ)": 10.18}}, {"state": "the second leaving gas", "is": "a molecule of NH₃", "lengths_Å": {"H169–N172": 1.01}, "stiff_vibrations_per_cm": [1669, 1670, 3472, 3593, 3595], "bonded_neighbours_Å": {"H169": "N172 1.01", "N172": "H175 1.01, H169 1.01, H174 1.01"}, "bader_charges_e": {"H169": 0.35, "N172": -1.05}, "homo_lumo_gap_eV": {"r²SCAN+rVV10": 6.23, "HSE06-D3(BJ)": 6.76}}]}, "structures": {"about": "Positions in Å of the reacting groups and the atoms that hold them, with the vacuum along +z. The slab is periodic in its plane, so two bonded atoms may be printed a cell apart. The minima and saddles are r²SCAN+rVV10's.", "the path's start": "N101 4.57 10.06 13.01; N133 2.05 8.97 14.46; N152 6.87 9.10 14.53; In159 4.46 9.13 14.96; C160 4.60 7.28 16.14; C164 4.34 10.57 16.64; H165 5.07 11.39 16.59; H166 3.35 11.02 16.73; H167 4.52 10.01 17.56; N168 8.27 7.89 17.06; H169 8.25 8.90 17.20; H170 7.39 7.53 17.42; H171 8.99 7.51 17.66; N172 7.84 11.07 17.26; H173 6.91 11.06 17.67; H174 8.45 11.50 17.95; H175 7.80 11.72 16.48", "saddle 1": "N101 4.60 10.08 13.03; N133 2.04 8.94 14.41; N152 6.86 8.91 14.49; In159 4.39 9.18 14.95; C160 4.40 7.52 16.35; C164 2.72 10.78 16.77; H165 2.69 11.53 17.58; H166 2.05 11.15 15.98; H167 2.27 9.87 17.19; N168 8.01 7.34 17.13; H169 8.35 8.20 17.55; H170 7.02 7.29 17.34; H171 8.45 6.58 17.64; N172 5.44 10.66 16.45; H173 4.30 10.81 16.67; H174 5.93 10.24 17.24; H175 5.90 11.53 16.21", "saddle 2": "N101 4.59 10.07 13.05; N133 2.00 8.90 14.39; N152 6.87 8.89 14.49; In159 4.32 9.24 15.02; C160 4.44 7.55 16.37; C164 2.25 14.38 17.12; H165 2.58 15.19 17.78; H166 2.92 14.32 16.27; H167 1.24 14.60 16.78; N168 5.61 10.75 16.39; H169 4.33 10.92 16.70; H170 6.15 10.34 17.15; H171 6.09 11.59 16.11; N172 3.12 10.62 16.55; H173 2.26 13.44 17.67; H174 2.75 10.15 17.37; H175 2.46 11.35 16.30", "the path's end": "N101 4.58 10.05 13.01; N133 2.01 9.04 14.49; N152 6.84 9.04 14.51; In159 4.37 9.05 14.89; C160 4.25 7.31 16.19; C164 3.02 14.39 16.96; H165 2.69 15.11 17.71; H166 3.74 14.85 16.29; H167 2.16 14.06 16.37; N168 4.50 10.51 16.46; H169 2.57 10.91 16.89; H170 4.82 10.03 17.30; H171 5.15 11.27 16.32; N172 1.54 10.96 16.98; H173 3.47 13.53 17.46; H174 1.28 10.27 17.67; H175 1.33 11.86 17.40"}, "run_times": ["search for the lowest product with the learned potential PET-MAD and D3(BJ), 2 runs (172 to 175 atoms): 932 to 968 s each on 16 vCPUs (AMD EPYC).", "first guesses at the step's saddles with the learned potential PET-MAD and D3(BJ), 2 runs (172 to 175 atoms): 588 to 925 s each on 16 vCPUs (AMD EPYC).", "relaxations with a learned potential, and not DFT, 3 runs (166 to 175 atoms): 28 to 57 s each on one shared H100.", "checks of the proposed structures with the learned potential PET-MAD and D3(BJ), 3 runs (172 to 175 atoms): 58 to 282 s each on 8 vCPUs (AMD EPYC).", "r²SCAN+rVV10 relaxation in our DFT code, with the learned potential PET-MAD choosing the steps, 16 runs (159 to 175 atoms): 33 to 406 s each on 16 vCPUs (AMD EPYC, Intel Xeon).", "r²SCAN+rVV10 single point in our DFT code, with a search for lower electronic states, 22 runs (159 to 175 atoms): 46 to 327 s each on 16 vCPUs (AMD EPYC, Intel Xeon).", "r²SCAN+rVV10 relaxation of a molecule in our DFT code, with the learned potential PET-MAD choosing the steps, 5 runs (4 to 13 atoms): 14 to 24 s each on 8 vCPUs (AMD EPYC).", "r²SCAN+rVV10 single point of a molecule in our DFT code, with a search for lower electronic states, 5 runs (4 to 13 atoms): 14 to 27 s each on 8 vCPUs (AMD EPYC).", "search for the step's paths with the learned potential PET-MAD and D3(BJ) (175 atoms): 12,582 s on 16 vCPUs (AMD EPYC).", "searches for saddles and their ends with a learned potential, and not DFT, 3 runs (175 atoms): 43 to 479 s each on one shared H100.", "turning groups about their bonds, with no energies: 4 s on 4 vCPUs (AMD EPYC).", "r²SCAN+rVV10 search for saddles and their ends in our DFT code, with the learned potential PET-MAD choosing the steps (175 atoms): 1,803 s on 16 vCPUs (AMD EPYC).", "rev-vdW-DF2 single point in our DFT code, with a search for lower electronic states, 2 runs (166 to 167 atoms): 40 to 43 s each on 16 vCPUs (AMD EPYC).", "RPBE single point in our DFT code, with a search for lower electronic states, 2 runs (166 to 167 atoms): 34 to 47 s each on 16 vCPUs (AMD EPYC, Intel Xeon).", "HSE06-D3(BJ) single point in our DFT code, with a search for lower electronic states (166 atoms): 17 s on one H100.", "ωB97M-V single point in our DFT code, with a search for lower electronic states (166 atoms): 25 s on one H100.", "rev-vdW-DF2 single point of a molecule in our DFT code, with a search for lower electronic states, 3 runs (4 to 5 atoms): 11 to 20 s each on 8 vCPUs (AMD EPYC).", "RPBE single point of a molecule in our DFT code, with a search for lower electronic states, 3 runs (4 to 5 atoms): 7 to 9 s each on 8 vCPUs (AMD EPYC).", "HSE06-D3(BJ) single point of a molecule in our DFT code, with a search for lower electronic states, 3 runs (4 to 5 atoms): 15 to 22 s each on 8 vCPUs (AMD EPYC).", "ωB97M-V single point of a molecule in our DFT code, with a search for lower electronic states, 3 runs (4 to 5 atoms): 38 to 48 s each on 8 vCPUs (AMD EPYC).", "HSE06-D3(BJ) single point in our DFT code, with a search for lower electronic states (167 atoms): 21 s on one H200.", "ωB97M-V single point in our DFT code, with a search for lower electronic states (167 atoms): 30 s on one H200.", "rev-vdW-DF2 single points on 6 structures in our DFT code, with a search for lower electronic states (175 atoms): 568 s on 16 vCPUs (Intel Xeon).", "RPBE single points on 6 structures in our DFT code, with a search for lower electronic states (175 atoms): 330 s on 16 vCPUs (Intel Xeon).", "HSE06-D3(BJ) single points on 6 structures in our DFT code, with a search for lower electronic states (175 atoms): 86 s on one H100.", "ωB97M-V single points on 6 structures in our DFT code, with a search for lower electronic states (175 atoms): 161 s on one H100.", "r²SCAN+rVV10 force constants by finite differences in our DFT code, 7 runs (166 to 175 atoms): 1,035 to 1,713 s each on 16 vCPUs (AMD EPYC, Intel Xeon).", "r²SCAN+rVV10 force constants by finite differences in our DFT code, 3 runs (4 to 5 atoms): 47 to 85 s each on 8 vCPUs (AMD EPYC)."]}